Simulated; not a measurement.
{"property": "binding of a point defect to a dislocation", "host": "CdTe", "host_structure": "zinc-blende", "dislocation": "30° Shockley partial", "burgers_vector": "1/6⟨112⟩, 2.68 Å long", "line": "⟨110⟩", "glide_plane": "{111}", "core": "Cd core", "form": "glide set, unreconstructed", "defect": "Al in place of Cd", "series": ["Substitutes for Cd, and its vacancy, at the 30° Shockley partial (Cd core) in CdTe, by defect", "Al in place of Cd at the dislocations of CdTe, by dislocation"], "definition": "The defect's energy in the perfect crystal less that at its best place found at the core, each over the same cell without it, so that a positive value means attraction. The defect is defined by the atoms added and removed, and may take any shape. The main value has the Fermi level at the middle of each method's own gap, and on each side the charge that HSE06 makes stable there, among those found. The cores' own bands keep their filling.", "cell": "A periodic cell of 576 atoms, 18.5 Å long along the line, has two straight dislocations of opposite sign, joined by a ribbon of intrinsic stacking fault. Each lies 22 Å from the nearest other, and the cell was strained to cancel its mean stress, except along the line. The two cores are chemically unlike, and can carry opposite charges, which shifts each one's electrostatic potential. One dislocation takes the defect.", "method": "Plane-wave PAW DFT in our DFT code, at 0 K, with no vibrations or spin–orbit coupling. Every run has a cutoff of 330 eV (the middle of its fade, and below the program's default for many elements), with our DFT code's larger frozen core for Cd and Te, and Gaussian smearing of 0.01 eV. r²SCAN relaxed the structures, at its own lattice. The values in HSE06 and a dielectric-dependent r²SCAN hybrid (13.3% exact exchange, which is 1/ε∞ in r²SCAN) are single points on those. Each supercell's energy follows our DFT code's search for lower electronic states, magnetic ones included. The reference is a perfect supercell of 576 atoms with the same length along the line. Forces are under 0.02 eV/Å, at the k-point (¼, ¼, ¼). Charged cells have Kumagai and Oba's correction, with r²SCAN's static permittivity (a mean of 10.7), and the two cells are aligned by the potential at the atoms farthest from the cores. A charge counts only where our own test finds its carriers bound to the defect, and not spread through the cell or along a core. A carrier that only a hybrid's own relaxation would trap is missed.", "search": "At the core the learned potential PET-MAD made 56 relaxations, from unlike sites and from random leaps. At each charge of the main search another learned potential relaxed 35 starts. DFT relaxed 14 structures: the lowest of those and some sites picked for their strain or bonding, and at other charges its own lowest and some with a bond opened. The perfect crystal was searched likewise, with 3 in DFT.", "known_errors": "This kind of calculation missed its small check against measurements. In Si, r²SCAN binds neutral O 44% and neutral B 90% more strongly than measured, and neutral Au 53% more weakly, though measurements average over sites. A weaker check of sites, mostly against images of nitride alloys, passed with 9 of 10: in eight cases in GaN, AlN and diamond (four from one experiment) r²SCAN puts the solute on the observed side of the core, as its size alone would, and in GaN it picks the dislocation that gathers more Al, but not the one that gathers more Mg. Binding energies in other hosts, and the charge levels, are unchecked. In 15 repeats, a cell with 1.8 times the atoms changed r²SCAN's binding by 0.025 eV (3%) on average, and by up to 0.08 eV (20%) for a charged dopant in GaAs. In 5, a longer line changed it by 0.016 eV (1%) on average. In 29 random cases, two searches from different seeds, one twice as wide and neither with exchanges of atoms, gave main values within 0.05 eV in 25. For a vacancy and an interstitial in SiC they differed by 0.6 and 0.7 eV (19 and 66%). In 6 cases the energy at some charge differed by over 0.1 eV, so the other charges and the levels are less sure. On 67 bindings in 14 semiconductors, r²SCAN in VASP differed by 0.024 eV (2%) on average, and at most by 0.18 eV (43%), for Cu in InP. That leaves out five in which VASP ended in another spin state, and those in which it gave no value. In 58 tests of r²SCAN, PBEsol and RPBE on small cells, these settings gave forces within 0.5% of those at 600 eV with the default cores.", "doubts": ["A charged defect's binding here includes the electrostatic potential of a charged line, which depends on the distance to the other core, and in a real crystal on its screening.", "Some of these results are doubtful; see the notes after them."], "charge": {"at_the_core": 1, "in_the_perfect_crystal": 1}, "binding_energy_eV": {"r²SCAN": -0.15, "HSE06": -0.15, "dielectric-dependent r²SCAN hybrid": -0.16}, "agreement": "All find repulsion. They span 0.01 eV, or 7% of their mean size.", "by_charge": {"+1": {"r²SCAN at the core": "4 Te at 2.64–2.68 Å, 0.0 μB", "r²SCAN in the perfect crystal": "4 Te at 2.66–2.67 Å, 0.0 μB", "binding_eV": {"r²SCAN": -0.15, "HSE06": -0.15}}, "0": {"r²SCAN at the core": "leaves holes in a band", "r²SCAN in the perfect crystal": "leaves electrons in a band"}, "−1": {"r²SCAN at the core": "1 Cd + 3 Te at 2.62–2.75 Å, 0.0 μB", "r²SCAN in the perfect crystal": "leaves electrons in a band"}, "−3": {"r²SCAN at the core": "leaves electrons in a band", "r²SCAN in the perfect crystal": "not calculated"}}, "charge_levels": {"about": "Transitions between the charges that count, in eV above the perfect crystal's valence edge, so with no shallow, hydrogen-like ones. HSE06 has only the charges that r²SCAN makes stable in or near its gap, at the core or in the crystal. The core's are given only within the window in which the clean core stays neutral, as judged by the clean array's bands and by opening or forming a bond to trap two carriers, with like trials of one.", "r²SCAN": {"crystal's_gap": 1.17, "in_the_perfect_crystal": "none found", "window": [0.36, 1.12], "at_the_core": {"+1/−1": 0.71}, "binding_eV_with_the_Fermi_level_at_the_window's_ends": [-0.15, 0.67]}, "HSE06": {"crystal's_gap": 1.52, "in_the_perfect_crystal": "none found", "window": [0.38, 1.46], "at_the_core": {"+1/−1": 1.0}, "binding_eV_with_the_Fermi_level_at_the_window's_ends": [-0.15, 0.76]}}, "by_place": {"about": "r²SCAN's binding at each unlike place that it relaxed, with the charge +1 there and in the perfect crystal. It leaves out 1 where the defect didn't hold that charge or the other dislocation changed, which may be lower.", "columns": ["x from the core's middle (Å)", "y", "the clean site's volume (% over the crystal's)", "nearest atoms", "binding (eV)"], "rows": [[-11.4, -11.5, 0.0, "4 Te at 2.66–2.67 Å", 0.0, "between the dislocations"], [-5.3, 3.7, -1.2, "4 Te at 2.64–2.68 Å", -0.15], [2.7, 3.7, -2.0, "4 Te at 2.64–2.68 Å", -0.18], [-1.4, 3.8, -2.0, "4 Te at 2.63–2.68 Å", -0.2], [0.0, 0.2, 15.4, "3 Te at 2.56–2.57 Å", -0.82]]}, "structures_in_r²SCAN": {"about": "Of the main states. Atoms are given in Å from the guest, with z along the line, and at the core y normal to {111}. The crystal's nearest neighbours are 2.84 Å apart. A Löwdin charge depends on its basis, and suits only a comparison of the two places.", "clean_core": {"period_ang": 4.64, "in_9.27_ang_of_line": {"rings_of_3_4_5_or_7_atoms": {}, "atoms_without_their_four_usual_neighbours": {"Cd bonded to 3 Te": 2}}, "shortest_and_longest_bonds_ang": {"Cd–Te": [2.75, 2.91]}, "least_and_greatest_bond_angle_deg": [93, 125]}, "at_the_core": {"ang_from_the_core's_middle": 6.4, "side": "the extra half-plane's (compressed)", "clean_site's_Voronoi_volume_percent_over_the_crystal's": -1.2, "clean_site's_neighbours": {"Te": 4}, "electron's_potential_energy_at_the_clean_site_over_the_far_atoms'_eV": -0.18, "nearest_atoms": "4 Te at 2.64–2.68 Å", "ang_off_its_site": 0.01, "host_atoms_that_moved_over_0.3_bonds": 0, "Lowdin_charge_e": 0.25, "moment_added_to_the_cell_muB": 0.0, "charge_correction_eV": 0.06, "atoms": ["Al 0.00 0.00 0.00", "Te -2.47 -0.93 0.08", "Te -0.03 2.65 -0.08", "Te 1.25 -0.91 -2.18", "Te 1.27 -0.89 2.18", "Cd 3.92 0.16 2.04", "Cd -2.38 -3.83 0.29", "Cd 1.53 -3.78 -1.96", "Cd -3.96 0.00 -2.27", "Cd -1.41 3.74 2.26", "Cd 2.62 3.81 -0.25", "Cd -0.04 0.04 4.63", "Cd -3.96 -0.01 2.42", "Cd 3.90 0.15 -2.51", "Cd -0.04 0.04 -4.65", "Cd -1.40 3.74 -2.43", "Cd 1.52 -3.77 2.59"]}, "in_the_perfect_crystal": {"nearest_atoms": "4 Te at 2.66–2.67 Å", "ang_off_its_site": 0.0, "host_atoms_that_moved_over_0.3_bonds": 0, "Lowdin_charge_e": 0.26, "moment_added_to_the_cell_muB": 0.0, "charge_correction_eV": 0.06, "atoms": ["Al 0.00 0.00 0.00", "Te -2.51 -0.89 0.00", "Te 0.00 2.66 0.00", "Te 1.25 -0.89 -2.18", "Te 1.25 -0.89 2.18", "Cd 4.02 0.03 -2.28", "Cd -1.35 3.75 -2.34", "Cd -3.98 0.02 -2.34", "Cd 1.32 -3.79 2.28", "Cd 1.32 -3.80 -2.28", "Cd 4.02 0.03 2.28", "Cd -2.63 -3.80 0.00", "Cd -1.35 3.75 2.34", "Cd -3.98 0.02 2.34", "Cd 2.70 3.75 0.00", "Cd -0.03 0.02 -4.63", "Cd -0.03 0.02 4.63"]}}, "notes_on_the_results": {"doubts": ["The defect is hardly bound or is repelled, so the value is only that of the best place tried, 6 Å from the core's middle, and would tend to zero farther out."]}, "run_times": ["r²SCAN relaxation of the host alone in the dipole's cell, with a search for lower electronic states, in our DFT code (576 atoms): 81 s on one H200.", "a search of a defect's sites and shapes, with the learned potential PET-MAD, 2 runs (576 atoms): 157 to 176 s each on 16 vCPUs (AMD EPYC).", "r²SCAN relaxation of the defect in the dipole's cell, with a search for lower electronic states, in our DFT code, 14 runs (576 atoms): 71 to 451 s each on one H100.", "relaxations with a learned potential, and not DFT, 7 runs (576 atoms): 4 to 7 s each on one shared H100.", "r²SCAN relaxation of the host after the guest has left, in the dipole's cell, with a search for lower electronic states, in our DFT code (576 atoms): 102 s on one H100.", "HSE06 single point of the defect in the dipole's cell, with a search for lower electronic states, in our DFT code, 2 runs (576 atoms): 163 s each on one H100.", "HSE06 single point of the host alone in the dipole's cell, with a search for lower electronic states, in our DFT code (576 atoms): 143 s on one H200.", "r²SCAN relaxation of carriers that the clean core traps, in the dipole's cell, with a search for lower electronic states, in our DFT code, 2 runs (576 atoms): 77 to 381 s each on one H200.", "r²SCAN relaxation of carriers that the clean core traps, in the dipole's cell, with a search for lower electronic states, in our DFT code, 4 runs (576 atoms): 81 to 231 s each on one H100.", "dielectric-dependent r²SCAN hybrid single point of the defect in the dipole's cell, with a search for lower electronic states, in our DFT code (576 atoms): 232 s on one H100.", "dielectric-dependent r²SCAN hybrid single point of the host alone in the dipole's cell, with a search for lower electronic states, in our DFT code (576 atoms): 204 s on one H200.", "r²SCAN relaxation of the host alone in the perfect supercell, with a search for lower electronic states, in our DFT code (576 atoms): 61 s on one H100.", "r²SCAN relaxation of the defect in the perfect supercell, with a search for lower electronic states, in our DFT code, 3 runs (576 atoms): 71 to 90 s each on one H100.", "HSE06 single point of the defect in the perfect supercell, with a search for lower electronic states, in our DFT code (576 atoms): 157 s on one H100.", "HSE06 single point of the host alone in the perfect supercell, with a search for lower electronic states, in our DFT code (576 atoms): 135 s on one H200.", "dielectric-dependent r²SCAN hybrid single point of the defect in the perfect supercell, with a search for lower electronic states, in our DFT code (576 atoms): 229 s on one H100.", "dielectric-dependent r²SCAN hybrid single point of the host alone in the perfect supercell, with a search for lower electronic states, in our DFT code (576 atoms): 201 s on one H200."]}